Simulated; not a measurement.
{"material": "amorphous SrO on monolayer MoSe₂", "family": "amorphous insulators on monolayer channels", "design": {"channel": "MoSe2", "host": "Sr", "guest": null, "share": 0.4, "nitrogen": 0}, "what": "one periodic stack of partly crystallised SrO and monolayer MoSe₂, with two interfaces", "formula": "Mo12Sr60H8O64Se24", "method": "A stack is periodic, with one perfect trigonal prismatic sheet of 12 formula units between the two faces of a film of the insulator. The film was melted and quenched alone by the learned potential PET-MAD, with every mass set to 25 u, and four hydrogens on each face, which extra anions balance (two H₂O in an oxide). Restraints kept it within 21 Å, the anions apart, and each hydrogen on an anion near its face. That potential, with D3's dispersion, laid the sheet on the film and set the stack's height. Then r²SCAN+rVV10 relaxed its atoms for up to about eight steps at Γ, and r²SCAN at one other k-point lined up the sheet and the film's middle by the potentials at their atoms. The insulator's edges are medians over 6 cells of the glass alone, which PET-MAD quenched and r²SCAN relaxed. They are from PBE0 with 1/ε∞ of exact exchange, in one snapshot of PET-MAD's zero-point and 300 K vibrations. The sheet is cut from the 2H crystal, as r²SCAN+rVV10 relaxes that. Its edges are the free sheet's in HSE06, each moved as spin–orbit coupling moves r²SCAN's. The code is our DFT code, but for the crystal, the spin–orbit shifts and the glass's ε∞, which are VASP's.", "check_against_measurements": {"summary": "This method failed its check, against 20 barriers for holes by photoemission on MoS₂ and WS₂ of one or more layers. A change of insulator was 1.31 eV off (root mean square), where 0.5 was allowed and predicting no change gives 1.28. The values were 1.0 eV off, and the worst, one each of TiO₂ and ZnO, 2.5 eV. Three changes of channel on silica were 0.95 eV off, against 0.57. Six conduction edges by internal photoemission were from 0.4 eV too low to 1.4 eV too high. These figures are from before hydrogen was tethered to the anions in the melt. The channel's gap, which the barrier for electrons subtracts, is unchecked, as are the density, the permittivity and the bonds.", "properties": {}}, "caveats": ["The barriers rest on the dipoles of the film's faces, which the potential and the assumed amount of hydrogen set, and the standard errors leave that out. The potential feels no long-range field, and nothing keeps a film unpolarised. So a stack's barriers are for the film's middle, between faces whose own can differ by 2 eV. An insulator that is grown on a sheet may meet it quite differently, and its screening of the sheet's gap isn't included.", "A stack has a gap if r²SCAN gives it over 0.3 eV at its one k-point. The others are averaged in, and the mean is unsound if they are the majority.", "By our own rule, a cell is partly crystallised if its cations' strongest Bragg peak is over half a perfect crystal's. Glassy ones have 0.15 to 0.4 of it, and some lie between.", "The hybrid's gaps of these glasses can miss those of real films by about 2 eV either way. Silica's is 9.9 eV against a measured 8.9 (Afanas'ev and Stesmans, 2000).", "The quick quench leaves defects in some films, such as molecules of water, or silicon with under four anions."], "caution": "Some of these results are doubtful; see the notes after them.", "this_stack": {"electron_barrier_ev": 1.974, "hole_barrier_ev": 0.352, "r2scan_gap_at_one_k_point_ev": 0.481}, "mean_of_all_stacks": {"electron_barrier_ev": 2.133, "hole_barrier_ev": 0.194, "percent_with_a_gap": 53.333}, "partly_crystallised": true, "strongest_bragg_peak_of_the_cations": 0.752, "closest_pair_across_without_hydrogen": {"atoms": "Se–O", "angstrom": 2.79}, "hydrogens_on_no_anion": 0, "oxygens_with_two_or_more_hydrogens": 0, "quench_ps": 15.6, "structure_from_learned_potential": {"lattice_angstrom": [[11.46, 0.0, 0.0], [-5.73, 9.924, 0.0], [0.0, 0.0, 28.119]], "sites_fractional": [["Mo", 0.1947, 0.6938, 0.0672], ["Se", 0.862, 0.3633, 0.0074], ["Se", 0.8599, 0.3608, 0.1253], ["Mo", 0.3611, 0.0287, 0.0656], ["Se", 0.0281, 0.6979, 0.0103], ["Se", 0.0279, 0.6943, 0.1257], ["Mo", 0.1919, 0.1935, 0.0658], ["Se", 0.8619, 0.861, 0.007], ["Se", 0.858, 0.8609, 0.1263], ["Mo", 0.3589, 0.5283, 0.0655], ["Se", 0.0247, 0.1941, 0.0075], ["Se", 0.0263, 0.1941, 0.1252], ["Mo", 0.5268, 0.8607, 0.0661], ["Se", 0.1925, 0.528, 0.0067], ["Se", 0.1943, 0.5281, 0.1253], ["Mo", 0.5271, 0.3619, 0.0646], ["Se", 0.1908, 0.0259, 0.0073], ["Se", 0.1967, 0.0303, 0.1256], ["Mo", 0.6947, 0.6968, 0.0658], ["Se", 0.3584, 0.3607, 0.0063], ["Se", 0.3586, 0.361, 0.1228], ["Mo", 0.8606, 0.0258, 0.0662], ["Se", 0.5274, 0.6949, 0.0064], ["Se", 0.5257, 0.694, 0.1249], ["Mo", 0.6945, 0.1956, 0.0659], ["Se", 0.3594, 0.8588, 0.0078], ["Se", 0.361, 0.8628, 0.1247], ["Mo", 0.8609, 0.5279, 0.0665], ["Se", 0.528, 0.1946, 0.0062], ["Se", 0.5275, 0.1953, 0.1234], ["Mo", 0.0257, 0.863, 0.0679], ["Se", 0.6963, 0.5302, 0.0066], ["Se", 0.695, 0.53, 0.123], ["Mo", 0.0279, 0.3621, 0.0664], ["Se", 0.6938, 0.0264, 0.0074], ["Se", 0.6932, 0.0282, 0.1242], ["O", 0.3603, 0.6645, 0.8309], ["O", 0.9102, 0.7491, 0.4954], ["Sr", 0.9085, 0.4149, 0.6485], ["O", 0.3712, 0.2931, 0.6956], ["O", 0.7996, 0.5265, 0.5943], ["Sr", 0.8018, 0.1924, 0.4452], ["Sr", 0.9098, 0.4072, 0.3398], ["Sr", 0.3536, 0.9442, 0.2419], ["Sr", 0.3269, 0.6135, 0.2441], ["Sr", 0.6889, 0.6392, 0.5472], ["Sr", 0.4657, 0.5265, 0.446], ["O", 0.2575, 0.4304, 0.7543], ["Sr", 0.2526, 0.4266, 0.6612], ["Sr", 0.1457, 0.1975, 0.7515], ["Sr", 0.6695, 0.6115, 0.2422], ["O", 0.6789, 0.9722, 0.8108], ["Sr", 0.5787, 0.7512, 0.6508], ["O", 0.9128, 0.4138, 0.494], ["O", 0.0034, 0.3123, 0.8143], ["O", 0.2434, 0.4152, 0.4952], ["Sr", 0.5811, 0.4141, 0.6478], ["Sr", 0.3032, 0.2365, 0.2371], ["O", 0.0168, 0.6372, 0.396], ["Sr", 0.3543, 0.6359, 0.5498], ["Sr", 0.2478, 0.0905, 0.8576], ["Sr", 0.1322, 0.8613, 0.753], ["Sr", 0.6897, 0.3036, 0.5465], ["Sr", 0.0363, 0.6467, 0.2462], ["Sr", 0.9104, 0.7489, 0.6487], ["O", 0.3497, 0.9649, 0.8037], ["Sr", 0.2471, 0.4288, 0.3419], ["O", 0.6927, 0.636, 0.6982], ["O", 0.4662, 0.5286, 0.5984], ["Sr", 0.469, 0.1899, 0.7533], ["O", 0.798, 0.192, 0.5952], ["O", 0.358, 0.6372, 0.3942], ["Sr", 0.1213, 0.5225, 0.7521], ["O", 0.1299, 0.547, 0.3003], ["O", 0.5746, 0.4151, 0.4946], ["Sr", 0.4663, 0.8582, 0.4475], ["O", 0.3574, 0.9747, 0.6963], ["O", 0.3569, 0.9697, 0.3964], ["Sr", 0.9117, 0.0841, 0.6494], ["O", 0.5339, 0.3858, 0.2125], ["O", 0.7821, 0.1798, 0.2948], ["O", 0.3516, 0.2769, 0.8065], ["O", 0.6904, 0.637, 0.393], ["O", 0.6956, 0.9729, 0.3926], ["Sr", 0.1292, 0.8571, 0.4479], ["O", 0.692, 0.9713, 0.6999], ["O", 0.3667, 0.6725, 0.6961], ["O", 0.1323, 0.8467, 0.2975], ["Sr", 0.4636, 0.8567, 0.7554], ["Sr", 0.5786, 0.0818, 0.6493], ["O", 0.0203, 0.6441, 0.8028], ["Sr", 0.6903, 0.9719, 0.5474], ["O", 0.2378, 0.7309, 0.2085], ["O", 0.7835, 0.1971, 0.9022], ["Sr", 0.6613, 0.2812, 0.2435], ["O", 0.017, 0.6378, 0.6954], ["O", 0.577, 0.7473, 0.4947], ["O", 0.4755, 0.8547, 0.2922], ["Sr", 0.2478, 0.0829, 0.6481], ["O", 0.2436, 0.084, 0.4942], ["Sr", 0.4815, 0.5028, 0.7579], ["O", 0.7881, 0.8477, 0.2844], ["Sr", 0.2452, 0.7545, 0.6486], ["O", 0.3488, 0.3041, 0.3908], ["O", 0.0162, 0.9672, 0.3938], ["Sr", 0.8937, 0.4122, 0.8571], ["Sr", 0.0215, 0.6372, 0.5477], ["Sr", 0.8012, 0.8606, 0.4449], ["Sr", 0.5757, 0.0901, 0.8545], ["O", 0.3621, 0.9861, 0.9029], ["Sr", 0.4669, 0.1944, 0.4464], ["O", 0.1528, 0.2178, 0.8974], ["Sr", 0.2436, 0.0672, 0.3474], ["Sr", 0.5752, 0.0777, 0.3457], ["O", 0.4698, 0.8651, 0.5943], ["O", 0.2003, 0.3638, 0.2537], ["O", 0.0092, 0.63, 0.9014], ["O", 0.0346, 0.9688, 0.8107], ["O", 0.0204, 0.9693, 0.6984], ["O", 0.7999, 0.861, 0.5959], ["O", 0.5801, 0.0836, 0.4933], ["O", 0.4441, 0.1819, 0.2935], ["O", 0.0008, 0.2961, 0.6968], ["O", 0.6846, 0.3042, 0.3923], ["Sr", 0.8042, 0.8652, 0.754], ["O", 0.6956, 0.2959, 0.805], ["Sr", 0.6009, 0.7628, 0.8594], ["Sr", 0.5662, 0.4107, 0.3428], ["O", 0.5654, 0.0745, 0.2077], ["O", 0.6905, 0.3065, 0.6971], ["Sr", 0.3534, 0.307, 0.5494], ["O", 0.4845, 0.5482, 0.294], ["O", 0.243, 0.7458, 0.4944], ["O", 0.7014, 0.6636, 0.8064], ["O", 0.4687, 0.1923, 0.5942], ["Sr", 0.8018, 0.1932, 0.7541], ["O", 0.8054, 0.8667, 0.8979], ["O", 0.1343, 0.5283, 0.5973], ["Sr", 0.9132, 0.0863, 0.3406], ["O", 0.9126, 0.0846, 0.4945], ["Sr", 0.9148, 0.7446, 0.3446], ["Sr", 0.1311, 0.5255, 0.446], ["Sr", 0.9012, 0.755, 0.8599], ["Sr", 0.7981, 0.5247, 0.4446], ["O", 0.1329, 0.1922, 0.5976], ["Sr", 0.1331, 0.1937, 0.4447], ["Sr", 0.2326, 0.7611, 0.8591], ["O", 0.0879, 0.0685, 0.2809], ["Sr", 0.2431, 0.4124, 0.8406], ["Sr", 0.0265, 0.3064, 0.5496], ["Sr", 0.022, 0.9729, 0.5476], ["Sr", 0.3572, 0.9729, 0.547], ["Sr", 0.5741, 0.7485, 0.3447], ["Sr", 0.9095, 0.0856, 0.8678], ["O", 0.0238, 0.2988, 0.389], ["Sr", 0.8005, 0.5295, 0.7546], ["Sr", 0.2431, 0.7483, 0.3478], ["O", 0.7956, 0.5288, 0.2859], ["Sr", 0.6829, 0.9876, 0.2412], ["O", 0.1338, 0.8622, 0.5945], ["H", 0.0855, 0.9813, 0.28], ["H", 0.1065, 0.3349, 0.2495], ["H", 0.879, 0.9044, 0.2722], ["H", 0.5375, 0.3853, 0.1784], ["H", 0.0073, 0.6279, 0.9355], ["H", 0.3647, 0.9889, 0.937], ["H", 0.1571, 0.2276, 0.9314], ["H", 0.7762, 0.1921, 0.9362]]}, "structure_after_r2scan": {"lattice_angstrom": [[11.46, 0.0, 0.0], [-5.73, 9.924, 0.0], [0.0, 0.0, 28.119]], "sites_fractional": [["Mo", 0.2272, 0.7232, 0.0676], ["Se", 0.8935, 0.3905, 0.0079], ["Se", 0.8922, 0.3904, 0.1263], ["Mo", 0.3942, 0.0556, 0.0668], ["Se", 0.0619, 0.7273, 0.0093], ["Se", 0.0605, 0.7232, 0.1266], ["Mo", 0.2246, 0.2228, 0.0663], ["Se", 0.8927, 0.8895, 0.0059], ["Se", 0.8908, 0.8889, 0.1272], ["Mo", 0.3913, 0.5565, 0.0661], ["Se", 0.0568, 0.2227, 0.0082], ["Se", 0.0584, 0.2219, 0.1261], ["Mo", 0.5588, 0.8898, 0.0678], ["Se", 0.2246, 0.5564, 0.0074], ["Se", 0.2266, 0.5574, 0.1264], ["Mo", 0.5588, 0.3896, 0.0655], ["Se", 0.2245, 0.0552, 0.0082], ["Se", 0.2277, 0.058, 0.1264], ["Mo", 0.7284, 0.7258, 0.066], ["Se", 0.3912, 0.3897, 0.0068], ["Se", 0.3893, 0.3894, 0.1241], ["Mo", 0.8922, 0.0534, 0.0668], ["Se", 0.5602, 0.7245, 0.0074], ["Se", 0.5595, 0.7219, 0.1264], ["Mo", 0.7262, 0.2227, 0.0668], ["Se", 0.3937, 0.8877, 0.0086], ["Se", 0.3922, 0.8895, 0.127], ["Mo", 0.8937, 0.5577, 0.0666], ["Se", 0.5597, 0.222, 0.0069], ["Se", 0.5602, 0.2206, 0.1251], ["Mo", 0.0571, 0.8903, 0.068], ["Se", 0.7277, 0.5582, 0.0068], ["Se", 0.7277, 0.5584, 0.1245], ["Mo", 0.0593, 0.39, 0.0673], ["Se", 0.725, 0.0532, 0.0084], ["Se", 0.7265, 0.0569, 0.1263], ["O", 0.3497, 0.6534, 0.8354], ["O", 0.901, 0.7407, 0.4945], ["Sr", 0.8981, 0.4052, 0.6477], ["O", 0.3613, 0.2849, 0.6952], ["O", 0.7899, 0.5177, 0.5937], ["Sr", 0.794, 0.1858, 0.4458], ["Sr", 0.9044, 0.4053, 0.3412], ["Sr", 0.3487, 0.9467, 0.2429], ["Sr", 0.3198, 0.6149, 0.245], ["Sr", 0.6791, 0.6304, 0.5472], ["Sr", 0.4561, 0.5188, 0.4464], ["O", 0.2485, 0.423, 0.7548], ["Sr", 0.2442, 0.4185, 0.6609], ["Sr", 0.134, 0.1881, 0.7509], ["Sr", 0.6678, 0.6093, 0.2439], ["O", 0.6701, 0.9583, 0.8118], ["Sr", 0.5685, 0.7417, 0.6504], ["O", 0.9037, 0.4062, 0.4934], ["O", 0.9902, 0.2987, 0.8132], ["O", 0.2347, 0.4073, 0.4943], ["Sr", 0.5713, 0.4048, 0.6474], ["Sr", 0.32, 0.2647, 0.2448], ["O", 0.0093, 0.6301, 0.395], ["Sr", 0.3451, 0.6277, 0.55], ["Sr", 0.2347, 0.0775, 0.8562], ["Sr", 0.1196, 0.8495, 0.7523], ["Sr", 0.6804, 0.2953, 0.5466], ["Sr", 0.0306, 0.6459, 0.2466], ["Sr", 0.9, 0.7399, 0.648], ["O", 0.3366, 0.9515, 0.8035], ["Sr", 0.236, 0.4217, 0.3421], ["O", 0.6835, 0.626, 0.6981], ["O", 0.457, 0.5199, 0.5978], ["Sr", 0.4574, 0.1775, 0.7525], ["O", 0.7888, 0.1832, 0.5948], ["O", 0.3502, 0.63, 0.3926], ["Sr", 0.1055, 0.5073, 0.7509], ["O", 0.124, 0.5479, 0.2989], ["O", 0.566, 0.4075, 0.4936], ["Sr", 0.4578, 0.8504, 0.4481], ["O", 0.3468, 0.9645, 0.6962], ["O", 0.3493, 0.9634, 0.3963], ["Sr", 0.902, 0.075, 0.649], ["O", 0.5444, 0.3892, 0.2114], ["O", 0.7724, 0.1723, 0.2946], ["O", 0.3381, 0.2621, 0.8052], ["O", 0.6819, 0.6307, 0.3911], ["O", 0.6866, 0.9632, 0.3913], ["Sr", 0.1218, 0.8505, 0.4487], ["O", 0.6798, 0.9612, 0.7002], ["O", 0.356, 0.6635, 0.695], ["O", 0.1291, 0.8436, 0.2967], ["Sr", 0.4525, 0.8458, 0.754], ["Sr", 0.5683, 0.0725, 0.6488], ["O", 0.0069, 0.6318, 0.8031], ["Sr", 0.681, 0.9633, 0.5474], ["O", 0.233, 0.734, 0.2055], ["O", 0.7728, 0.1875, 0.9011], ["Sr", 0.6608, 0.2782, 0.2464], ["O", 0.0052, 0.6282, 0.6953], ["O", 0.5681, 0.739, 0.4938], ["O", 0.4681, 0.8497, 0.2901], ["Sr", 0.2375, 0.0738, 0.6479], ["O", 0.235, 0.0763, 0.4935], ["Sr", 0.4709, 0.4873, 0.7573], ["O", 0.7824, 0.8459, 0.2838], ["Sr", 0.2342, 0.7448, 0.6482], ["O", 0.3396, 0.2974, 0.389], ["O", 0.0091, 0.9605, 0.3929], ["Sr", 0.8807, 0.4004, 0.8556], ["Sr", 0.0121, 0.6289, 0.5479], ["Sr", 0.7925, 0.8532, 0.4452], ["Sr", 0.5628, 0.0756, 0.8537], ["O", 0.3481, 0.9745, 0.9033], ["Sr", 0.4584, 0.1856, 0.4474], ["O", 0.1382, 0.2037, 0.8954], ["Sr", 0.2372, 0.0624, 0.348], ["Sr", 0.569, 0.072, 0.3476], ["O", 0.4602, 0.8562, 0.5937], ["O", 0.1914, 0.3684, 0.2509], ["O", 0.9924, 0.6163, 0.9029], ["O", 0.0166, 0.955, 0.8115], ["O", 0.011, 0.9597, 0.6983], ["O", 0.7902, 0.8526, 0.5955], ["O", 0.5713, 0.0756, 0.4926], ["O", 0.4464, 0.1782, 0.2941], ["O", 0.992, 0.288, 0.6964], ["O", 0.6791, 0.2983, 0.392], ["Sr", 0.7926, 0.8533, 0.7534], ["O", 0.6825, 0.2785, 0.8044], ["Sr", 0.5884, 0.7499, 0.8595], ["Sr", 0.5625, 0.4051, 0.3454], ["O", 0.5619, 0.074, 0.2039], ["O", 0.6807, 0.2978, 0.6966], ["Sr", 0.344, 0.2982, 0.5495], ["O", 0.4714, 0.5305, 0.2913], ["O", 0.2346, 0.7383, 0.4937], ["O", 0.6917, 0.655, 0.807], ["O", 0.459, 0.1835, 0.5937], ["Sr", 0.7902, 0.1811, 0.7533], ["O", 0.7927, 0.8529, 0.9035], ["O", 0.1241, 0.5197, 0.5965], ["Sr", 0.9059, 0.0797, 0.3411], ["O", 0.9036, 0.0763, 0.4935], ["Sr", 0.9096, 0.7408, 0.3454], ["Sr", 0.1228, 0.5182, 0.447], ["Sr", 0.8887, 0.742, 0.8596], ["Sr", 0.7908, 0.518, 0.4456], ["O", 0.1226, 0.1824, 0.5969], ["Sr", 0.1249, 0.1865, 0.4452], ["Sr", 0.2179, 0.7491, 0.8588], ["O", 0.093, 0.0791, 0.2811], ["Sr", 0.2305, 0.4016, 0.8399], ["Sr", 0.0174, 0.2979, 0.5498], ["Sr", 0.0124, 0.9643, 0.5476], ["Sr", 0.3474, 0.9638, 0.5473], ["Sr", 0.5653, 0.7399, 0.3448], ["Sr", 0.896, 0.0718, 0.8655], ["O", 0.0158, 0.2941, 0.3882], ["Sr", 0.7906, 0.5192, 0.7529], ["Sr", 0.2348, 0.7434, 0.349], ["O", 0.7926, 0.525, 0.2861], ["Sr", 0.6754, 0.9822, 0.2417], ["O", 0.124, 0.8534, 0.5938], ["H", 0.0865, 0.9909, 0.2778], ["H", 0.0969, 0.3379, 0.2479], ["H", 0.8726, 0.9007, 0.2709], ["H", 0.5498, 0.3755, 0.178], ["H", 0.9882, 0.6122, 0.937], ["H", 0.3516, 0.9819, 0.9374], ["H", 0.1419, 0.215, 0.9294], ["H", 0.7659, 0.1815, 0.9352]]}, "definitions": "The barrier for holes is the channel's valence edge less the insulator's, and that for electrons is the insulator's conduction edge less the channel's. By our own rule, the glass's valence edge passes over one filled level for every 20 anions, which in oxides usually puts it 0.2 to 0.7 eV under the highest, and with nitrogen can put it further. Its conduction edge passes over up to as many empty levels that are spread over fewer than ten atoms.", "notes_on_the_results": {"caveats": ["Half or more of this design's stacks partly crystallised, so its mean barriers aren't those of a wholly amorphous insulator."]}, "run_times": ["r²SCAN and HSE06 on the channel in our DFT code, 2 runs (3 to 12 atoms): 10 to 58 s each on 16 vCPUs (AMD EPYC).", "melt, quench and vibrations of the glass with PET-MAD, 6 runs (100 atoms): 852 to 1,405 s each on 4 vCPUs (AMD EPYC, Intel Xeon).", "r²SCAN relaxation of the glass in our DFT code, 6 runs (100 atoms): 129 to 1,080 s each on 16 vCPUs (AMD EPYC, Intel Xeon).", "levels of the glass in our DFT code, once with HSE06 and twice with dielectric-dependent PBE0, 6 runs (100 atoms): 289 to 394 s each on 16 vCPUs (AMD EPYC, Intel Xeon).", "melt and quench of the film with PET-MAD, 16 runs (132 atoms): 1,066 to 2,037 s each on 4 vCPUs (AMD EPYC, Intel Xeon).", "relaxation of the sheet on the film with PET-MAD and D3, 16 runs (168 atoms): 141 to 569 s each on 4 vCPUs (AMD EPYC, Intel Xeon).", "r²SCAN+rVV10 relaxation of the stack in our DFT code, 15 runs (168 atoms): 93 to 195 s each on 16 vCPUs (AMD EPYC, Intel Xeon).", "r²SCAN+rVV10 relaxation of the stack in our DFT code, with no result as it stopped with an error, 2 runs: 279 to 289 s each on 16 vCPUs (AMD EPYC, Intel Xeon)."]}